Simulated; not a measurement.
{"formula": "Hf2Zr3Ni2", "space_group": "C2/m", "property": "relaxed structure and formation energy", "method": {"name": "r²SCAN", "program": "dft", "known_error": "On alloys and other crystals with few anions or none in our tests, it missed measured formation enthalpies by 0.05 eV per atom and volumes by 1.5% on average. Its competing phases and elements may have used any of our builds. Put on one zero, their energies agreed within 0.13 meV per atom in nine of ten, but about one magnetic run in fifty ended in another state."}, "notes": ["A learned potential took the relaxation's first steps, and DFT finished it. No distortion of lower symmetry was looked for, except any that an order of spins or orbitals brings, so the crystal may be unstable against one.", "The values with spin–orbit coupling rest on a further run, with no atom moved. All the others leave it out.", "The hull is built from a list of measured and predicted phases of these elements, in the same method. Most of those were relaxed by a learned potential and then loosely by DFT, which in a few left the potential's cell as it was.", "In our tests the cohesive energies of 22 transition metals missed by 0.4 eV per atom on average, and a compound carries its elements' errors in proportion.", "The states at the Fermi level are averaged over about 0.1 eV.", "A label such as Zr1 counts that element's sites, in the structure's order.", "The formation energy is relative to hcp Hf, ω-Zr (lower in r²SCAN than its usual form) and ferromagnetic fcc Ni.", "Our list of phases has no other structure of this formula, so none was compared."], "values": {"formation_energy_eV_per_atom": -0.238, "energy_above_hull_meV_per_atom": 48, "cohesive_energy_eV_per_atom": 5.82, "band_gap_eV": 0.0, "states_at_fermi_level_per_eV_per_atom": 0.96, "unenhanced_sommerfeld_coefficient_mJ_per_K2_per_mol_of_atoms": 2.26, "density_g_per_cm3": 9.2, "volume_Å3_per_atom": 19.3, "magnetic_order": "none", "formation_energy_with_spin_orbit_eV_per_atom": -0.241, "band_gap_with_spin_orbit_eV": 0.0, "states_at_fermi_level_with_spin_orbit_per_eV_per_atom": 0.95, "dimensions_of_bonding": 3, "is_polar": false, "nearest_neighbours_Å": {"Zr–Ni": 2.57, "Hf–Ni": 2.64}, "neighbours": {"Hf": "3 Ni (2 at 2.64 and 1 at 3.34 Å, the nearest two 76° apart), 7 Zr (2 at 3.20, 4 at 3.34 and 1 at 3.40 Å) and 4 Hf (2 at 3.24 and 2 at 3.27 Å)", "Zr1": "4 Ni at 2.57 Å, 6 Hf (4 at 3.20 and 2 at 3.40 Å) and 4 Zr (2 at 3.24 and 2 at 3.35 Å)", "Zr2": "3 Ni (2 at 2.65 and 1 at 2.90 Å), 6 Zr at 2.96 to 3.35 Å and 4 Hf at 3.34 Å", "Ni": "5 Zr (2 at 2.57, 2 at 2.65 and 1 at 2.90 Å), 3 Hf (2 at 2.64 and 1 at 3.34 Å) and 2 Ni at 3.24 Å"}, "lowest_mixture_of_other_formulas": [{"formula": "HfNi", "space_group": "Cmcm", "share_of_atoms": 0.357, "formation_energy_eV_per_atom": -0.5, "structure_is_from": "the Materials Project"}, {"formula": "HfZr2", "space_group": "P6/mmm", "share_of_atoms": 0.321, "formation_energy_eV_per_atom": -0.03, "structure_is_from": "OQMD"}, {"formula": "Zr2Ni", "space_group": "I4/mcm", "share_of_atoms": 0.321, "formation_energy_eV_per_atom": -0.305, "structure_is_from": "the Materials Project"}], "energy_above_that_mixture_meV_per_atom": 48}, "structure": {"cell": {"a": 11.01, "b": 3.244, "c": 8.244, "beta": 113.45}, "sites": [["Hf", "4i", 0.3371, 0, 0.1818], ["Zr", "2a", 0, 0, 0], ["Zr", "4i", 0.1111, 0, 0.4415], ["Ni", "4i", 0.3379, 0, 0.777]], "relaxed_in": "r²SCAN", "before_relaxation": {"source": "a calculated one from the Alexandria database", "space_group": "C2/m", "cell": {"a": 11.026, "b": 3.256, "c": 8.298, "beta": 113.59}, "sites": [["Hf", "4i", 0.3388, 0, 0.1806], ["Zr", "2a", 0, 0, 0], ["Zr", "4i", 0.1118, 0, 0.4435], ["Ni", "4i", 0.3358, 0, 0.7765]]}}, "notes_on_the_results": {"notes": ["No lower state came from starting with parallel or opposed spins."]}, "run_times": {"relaxation_and_ground_state": ["The learned potential PET-OMat, first guess at the structure, which DFT may not use (7 atoms): 8 s on 4 vCPUs (AMD EPYC).", "r²SCAN single point, 15 runs (7 atoms): from 14 s (288 k-points, light settings) to 54 s (288 k-points, spin-polarised, light settings) on 4 vCPUs (AMD EPYC), summing to 9.2 min.", "r²SCAN single point, 5 runs: from 10 s (7 atoms, 735 k-points) to 27 s (14 atoms, 144 k-points, spin-polarised, light settings) on 16 vCPUs (AMD EPYC), summing to 98 s.", "r²SCAN relaxation (7 atoms, 288 k-points, 6 steps): 16 s on 16 vCPUs (AMD EPYC).", "r²SCAN single point with band energies (7 atoms, 400 k-points, bands at 463 k-points): 11 s on 16 vCPUs (AMD EPYC).", "r²SCAN single point with density of states (7 atoms, 144 k-points, 1,152-point k-mesh for the density of states): 9 s on 16 vCPUs (AMD EPYC).", "r²SCAN+SOC single point with density of states (7 atoms, 144 k-points, 1,152-point k-mesh for the density of states): 35 s on 16 vCPUs (AMD EPYC).", "Together these used 82 vCPU-minutes."]}}